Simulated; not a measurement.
{"material": "amorphous SiO₂/largely crystalline HfO₂ with an oxide layer of 75% Sc and 25% Zr", "family": "dipole layers between amorphous silica and largely crystalline hafnia", "design": {"dopant": "Sc", "codopant": "Zr", "share": 25}, "added_cations_1e14_per_cm2": {"Sc": 5.44, "Zr": 1.81}, "method": "Learned potentials made this structure. NEP89 quenched the two films, and PET-MAD relaxed them, and then, with every mass set to 25 u, melted the middle of the stack at 5000 K, held it at 3200 K for 4.5 ps, cooled it to 1400 K in 9 ps and then to 100 K, and relaxed it. r²SCAN at 500 eV (PAW, Γ point, dipole correction) then relaxed it for up to 12 steps, towards 0.12 eV/Å. Atoms tagged 0 stayed where the potentials put them, and those tagged 2 moved as one body. The undoped stacks' and crystalline oxides' values were calculated beforehand in the DFT code, with the same PAW files. A threshold shift is the vacuum step of a blank, which is the same stack with a layer of HfO₂, less this stack's.", "check_against_measurements": "This method missed its check: for six elements, differences between mean shifts were 0.32 V off, where 0.25 was allowed and predicting no change gives 0.44. That supports a large change's direction, and not its size. The other quantities are unchecked. Measured with Sc alone, in other stacks: −0.05 V for a whole film of its oxide, with fixed charge taken out (Adachi et al., ECS Transactions 11(4), 157, 2007). No measured shift was compared for Zr.", "limits": "There is no silicon channel, gate metal or fixed charge, and the layer was put at the interface by hand. The potentials have no explicit long-range electrostatics. PET-MAD's energies favour large dipoles more than r²SCAN's do, so it probably exaggerates differences between layers. The slab's free faces can set its gap. The melt's height is fixed by an assumed volume for each oxide, which the added thickness mostly repeats.", "note": "This is one small glass. Its step scatters from glass to glass by 0.6 to 1.2 V, depending on the layer, so only the mean of many is a prediction. A state's shares are as the DFT code divides it among the atoms, and another division would give other shares.", "zero_of_the_shifts": "The blank only adds HfO₂ to HfO₂, which should shift nothing, yet its vacuum step lies 0.26 ± 0.05 V from that of the stack with no layer, for an unknown cause. So the zero of these shifts is unsure by about that much, and those from the blank were mostly more negative than the measured ones. This layer's mean shift is negative from the blank and positive from the stack with no layer, so the calculation doesn't show which way it moves a threshold.", "threshold_shift_of_all_cells_V": {"mean": -0.124, "standard_error": 0.065, "cells": 127, "mean_from_the_stack_with_no_layer": 0.14}, "r2SCAN": {"vacuum_step_hafnia_less_silica_eV": -2.31, "slab_gap_eV": 3.808, "highest_filled_state_shares": {"Si": 0.03, "O": 0.94, "Hf": 0.0, "Sc": 0.02, "Zr": 0.0}, "lowest_empty_state_shares": {"Si": 0.0, "O": 0.39, "Hf": 0.6, "Sc": 0.01, "Zr": 0.0}, "threshold_shift_V": 0.469, "largest_force_left_eV_per_angstrom": 0.069, "dopants": {"Sc": {"effective_coordination_number": 4.42, "oxygen_bond_angstrom": 2.04, "share_of_its_oxygens_on_Si": 0.68, "share_of_its_oxygens_on_Hf": 0.32}, "Zr": {"effective_coordination_number": 5.47, "oxygen_bond_angstrom": 2.091, "share_of_its_oxygens_on_Si": 0.55, "share_of_its_oxygens_on_Hf": 0.27}}, "Si_O_Si_bridges": 39, "oxygens_on_one_Si": 19, "O_O_bonds": 0}, "structure_from_the_learned_potentials": {"cell_angstrom": [10.5, 10.5, 29.0], "elements": "Si O O O O Si Si O O O Si O Si O O Si Si O Si Si O O O O O O O Si O O Si O O O O O O O Si O Si Si O O Si O Si O O O O Si O O O O Si O O O Si O O Si O O Si O O Si Si Si O O O O Hf O O Hf Hf O O O O O Hf O O O O O Hf O O O Hf O O O O O O Hf O O Hf Hf Hf O O O O O Hf O O Hf Hf Hf O O Hf O O Hf O O O O Hf Hf O O Hf O Hf O Hf Hf O Hf Hf O O O O O O O Sc Sc Sc O O O Zr O Sc Zr O Sc O O Sc", "tags": "111110100100100011010101010011010011110010011010100100100001111001011011112111211211121112121122212211112122121221111112222221212122112222122222111111111111111111111", "positions_angstrom": [[6.09, 4.589, 12.553], [0.446, 9.89, 15.908], [5.324, 1.633, 15.05], [7.714, 8.202, 11.573], [8.743, 5.159, 18.007], [1.683, 9.349, 6.052], [0.217, 6.398, 10.313], [3.358, 4.165, 8.648], [4.925, 0.256, 5.81], [9.371, 5.95, 11.049], [9.61, 0.079, 6.237], [5.833, 0.377, 8.277], [5.294, 2.867, 10.819], [0.012, 7.313, 8.929], [5.95, 8.423, 5.48], [5.747, 9.278, 8.547], [8.065, 1.5, 9.991], [10.364, 3.976, 13.325], [7.364, 8.308, 6.325], [5.357, 0.973, 16.549], [2.105, 6.207, 7.896], [1.161, 7.18, 11.416], [8.967, 1.576, 6.059], [8.536, 3.999, 15.288], [4.511, 8.769, 7.601], [5.722, 9.007, 10.132], [7.072, 8.589, 7.908], [4.584, 9.181, 6.007], [9.405, 1.843, 10.829], [5.107, 3.028, 12.48], [1.116, 0.447, 8.357], [1.287, 2.537, 11.63], [8.209, 4.13, 6.749], [3.106, 8.949, 5.329], [6.491, 6.197, 12.279], [3.4, 7.505, 12.733], [7.949, 10.379, 10.03], [6.609, 0.006, 12.305], [8.014, 2.541, 6.981], [8.266, 6.064, 8.649], [8.902, 4.536, 13.734], [0.682, 6.831, 7.524], [0.907, 7.991, 6.446], [0.162, 0.347, 12.623], [6.999, 9.565, 11.067], [1.533, 2.036, 8.342], [8.989, 2.539, 15.96], [8.243, 2.182, 8.553], [1.196, 5.132, 9.908], [2.145, 10.183, 7.364], [6.48, 2.259, 6.573], [0.358, 1.216, 11.266], [10.131, 0.107, 7.794], [10.202, 5.732, 6.868], [8.579, 1.344, 14.923], [7.892, 6.78, 6.155], [8.597, 5.654, 7.099], [3.987, 2.076, 7.382], [8.492, 9.428, 5.917], [0.042, 2.633, 16.342], [1.406, 3.584, 12.887], [3.446, 6.241, 10.434], [6.637, 2.042, 10.525], [5.31, 1.259, 7.014], [0.48, 10.253, 5.358], [3.996, 2.267, 10.007], [3.064, 2.584, 8.58], [0.996, 0.302, 10.01], [2.263, 4.983, 12.551], [2.675, 5.5, 9.215], [3.832, 8.37, 14.052], [2.558, 6.461, 11.839], [3.934, 0.188, 16.703], [8.245, 2.52, 17.444], [1.946, 9.247, 21.857], [7.157, 2.557, 19.821], [0.229, 9.302, 18.082], [4.95, 7.608, 17.678], [8.944, 9.247, 21.856], [1.881, 6.735, 19.536], [5.368, 6.693, 19.516], [3.696, 8.921, 23.67], [8.984, 7.9, 17.59], [0.202, 0.136, 19.949], [1.85, 0.107, 17.981], [1.942, 1.274, 21.656], [0.482, 4.12, 17.761], [0.181, 5.397, 19.88], [3.803, 5.313, 19.973], [5.445, 3.995, 21.856], [7.351, 0.044, 19.973], [8.946, 3.999, 21.859], [3.598, 9.224, 18.339], [6.889, 6.718, 15.598], [3.695, 1.228, 23.61], [0.194, 6.48, 23.62], [3.697, 10.36, 22.139], [9.006, 10.487, 18.03], [7.196, 6.479, 23.615], [1.946, 3.999, 21.854], [0.204, 5.524, 16.401], [6.604, 10.409, 16.414], [3.536, 0.098, 19.977], [5.412, 1.272, 19.633], [0.198, 3.669, 23.669], [3.676, 7.868, 19.879], [5.445, 7.774, 23.246], [0.194, 10.362, 22.14], [7.171, 3.961, 18.452], [7.194, 3.669, 23.671], [2.126, 2.791, 17.846], [0.194, 8.922, 23.669], [8.943, 1.275, 21.659], [0.044, 2.658, 19.341], [3.689, 4.005, 18.26], [5.568, 5.121, 18.015], [3.802, 2.572, 19.719], [8.976, 1.397, 19.514], [8.972, 6.652, 19.496], [8.944, 7.775, 23.246], [8.946, 6.526, 21.662], [3.697, 6.479, 23.618], [5.445, 2.523, 23.245], [5.443, 1.274, 21.659], [0.195, 1.229, 23.612], [1.89, 1.51, 19.478], [7.193, 8.92, 23.67], [2.149, 5.3, 18.129], [5.443, 6.522, 21.662], [5.475, 10.051, 18.586], [8.945, 2.524, 23.245], [1.944, 7.776, 23.249], [8.871, 6.159, 14.01], [7.196, 5.321, 20.03], [0.196, 5.114, 22.146], [5.446, 9.245, 21.854], [3.696, 5.112, 22.144], [7.196, 1.228, 23.616], [7.338, 9.356, 18.158], [7.196, 5.111, 22.144], [1.944, 6.526, 21.665], [1.945, 2.524, 23.241], [7.196, 10.362, 22.142], [3.695, 3.67, 23.669], [2.276, 2.832, 14.061], [8.211, 9.185, 14.238], [5.308, 4.93, 14.028], [2.954, 9.696, 14.349], [7.163, 7.797, 19.464], [4.04, 4.276, 16.212], [6.693, 0.121, 14.226], [2.157, 0.386, 15.687], [8.986, 6.247, 16.182], [5.473, 8.701, 13.978], [5.84, 4.456, 10.808], [1.93, 8.073, 17.946], [5.018, 6.126, 16.024], [3.675, 7.294, 15.264], [4.198, 3.276, 14.417], [7.225, 7.504, 13.637], [0.087, 7.924, 19.64], [9.817, 10.335, 14.297], [7.644, 4.019, 12.844], [5.48, 2.186, 17.694], [7.594, 6.336, 10.446]]}, "structure_after_r2SCAN": {"cell_angstrom": [10.5, 10.5, 29.0], "elements": "Si O O O O Si Si O O O Si O Si O O Si Si O Si Si O O O O O O O Si O O Si O O O O O O O Si O Si Si O O Si O Si O O O O Si O O O O Si O O O Si O O Si O O Si O O Si Si Si O O O O Hf O O Hf Hf O O O O O Hf O O O O O Hf O O O Hf O O O O O O Hf O O Hf Hf Hf O O O O O Hf O O Hf Hf Hf O O Hf O O Hf O O O O Hf Hf O O Hf O Hf O Hf Hf O Hf Hf O O O O O O O Sc Sc Sc O O O Zr O Sc Zr O Sc O O Sc", "tags": "111110100100100011010101010011010011110010011010100100100001111001011011112111211211121112121122212211112122121221111112222221212122112222122222111111111111111111111", "positions_angstrom": [[6.096, 4.368, 12.438], [0.482, 9.492, 15.767], [5.39, 1.31, 14.904], [7.694, 8.029, 11.497], [8.785, 4.645, 17.795], [1.683, 9.349, 6.052], [0.201, 6.371, 10.301], [3.358, 4.165, 8.648], [4.925, 0.256, 5.81], [9.379, 5.861, 11.034], [9.61, 0.079, 6.237], [5.833, 0.377, 8.277], [5.311, 2.691, 10.719], [0.012, 7.313, 8.929], [5.95, 8.423, 5.48], [5.747, 9.278, 8.547], [8.098, 1.378, 9.936], [10.388, 3.742, 13.158], [7.364, 8.308, 6.325], [5.412, 0.636, 16.38], [2.105, 6.207, 7.896], [1.136, 7.131, 11.434], [8.967, 1.576, 6.059], [8.597, 3.584, 15.092], [4.511, 8.769, 7.601], [5.712, 8.977, 10.121], [7.072, 8.589, 7.908], [4.584, 9.181, 6.007], [9.427, 1.714, 10.799], [5.134, 2.819, 12.369], [1.116, 0.447, 8.357], [1.349, 2.435, 11.475], [8.209, 4.13, 6.749], [3.106, 8.949, 5.329], [6.483, 5.982, 12.219], [3.378, 7.39, 12.746], [8.011, 10.247, 9.963], [6.713, -0.134, 12.244], [8.014, 2.541, 6.981], [8.266, 6.064, 8.649], [8.917, 4.232, 13.558], [0.682, 6.831, 7.524], [0.907, 7.991, 6.446], [0.272, 0.234, 12.554], [7.051, 9.428, 10.996], [1.533, 2.036, 8.342], [9.089, 2.116, 15.723], [8.243, 2.182, 8.553], [1.194, 5.12, 9.892], [2.145, 10.183, 7.364], [6.48, 2.259, 6.573], [0.401, 1.116, 11.204], [10.131, 0.107, 7.794], [10.202, 5.732, 6.868], [8.645, 0.943, 14.7], [7.892, 6.78, 6.155], [8.597, 5.654, 7.099], [3.987, 2.076, 7.382], [8.492, 9.428, 5.917], [0.162, 2.137, 16.056], [1.451, 3.456, 12.746], [3.444, 6.228, 10.432], [6.643, 1.851, 10.467], [5.31, 1.259, 7.014], [0.48, 10.253, 5.358], [3.97, 2.17, 9.96], [3.064, 2.584, 8.58], [1.037, 0.204, 9.975], [2.258, 4.885, 12.473], [2.675, 5.5, 9.215], [3.887, 8.201, 14.06], [2.534, 6.389, 11.822], [3.997, -0.076, 16.696], [8.388, 2.057, 17.219], [2.02, 8.654, 21.621], [7.249, 2.003, 19.594], [0.268, 8.766, 17.87], [5.088, 7.173, 17.524], [9.018, 8.654, 21.62], [1.939, 6.216, 19.316], [5.452, 6.163, 19.31], [3.77, 8.328, 23.434], [9.062, 7.385, 17.396], [0.262, -0.434, 19.726], [1.885, -0.415, 17.784], [2.015, 0.682, 21.42], [0.562, 3.622, 17.547], [0.248, 4.823, 19.643], [3.905, 4.745, 19.754], [5.519, 3.402, 21.62], [7.45, -0.52, 19.755], [9.02, 3.406, 21.623], [3.684, 8.702, 18.114], [6.921, 6.403, 15.495], [3.768, 0.635, 23.374], [0.268, 5.887, 23.384], [3.77, 9.767, 21.903], [9.047, 9.959, 17.803], [7.269, 5.886, 23.379], [2.02, 3.406, 21.618], [0.261, 5.032, 16.23], [6.638, 10.056, 16.294], [3.585, -0.459, 19.761], [5.475, 0.757, 19.421], [0.272, 3.076, 23.433], [3.734, 7.319, 19.655], [5.519, 7.182, 23.01], [0.268, 9.769, 21.904], [7.218, 3.426, 18.222], [7.268, 3.076, 23.435], [2.223, 2.24, 17.57], [0.268, 8.33, 23.433], [9.017, 0.682, 21.423], [0.145, 2.087, 19.102], [3.771, 3.486, 18.04], [5.652, 4.659, 17.79], [3.85, 2.018, 19.499], [9.046, 0.851, 19.284], [9.033, 6.103, 19.282], [9.018, 7.182, 23.01], [9.02, 5.933, 21.426], [3.77, 5.886, 23.382], [5.518, 1.93, 23.009], [5.516, 0.681, 21.423], [0.268, 0.636, 23.376], [1.963, 0.976, 19.265], [7.267, 8.327, 23.434], [2.22, 4.764, 17.938], [5.517, 5.929, 21.426], [5.549, 9.516, 18.458], [9.019, 1.931, 23.009], [2.018, 7.183, 23.014], [8.872, 5.833, 13.906], [7.26, 4.75, 19.814], [0.269, 4.521, 21.911], [5.52, 8.652, 21.618], [3.77, 4.52, 21.908], [7.27, 0.635, 23.38], [7.375, 8.823, 17.943], [7.27, 4.518, 21.908], [2.018, 5.933, 21.429], [2.019, 1.931, 23.006], [7.27, 9.769, 21.906], [3.769, 3.077, 23.434], [2.313, 2.688, 13.898], [8.298, 8.862, 14.122], [5.33, 4.663, 13.931], [3.023, 9.524, 14.404], [7.249, 7.249, 19.265], [4.073, 3.883, 16.035], [6.829, -0.13, 14.133], [2.114, 0.17, 15.756], [9.031, 5.776, 16.016], [5.53, 8.484, 13.919], [5.831, 4.276, 10.707], [1.992, 7.564, 17.751], [5.055, 5.741, 15.85], [3.767, 7.08, 15.244], [4.227, 2.945, 14.244], [7.244, 7.25, 13.577], [0.15, 7.357, 19.434], [9.946, 9.936, 14.109], [7.647, 3.768, 12.677], [5.601, 1.835, 17.534], [7.59, 6.194, 10.418]]}, "run_times": ["melt and quench of 2 cells with the learned potential PET-MAD, 64 runs (165 atoms): 1,986 to 4,777 s each on 4 vCPUs (AMD EPYC, Intel Xeon).", "r²SCAN relaxation, 128 runs (165 atoms): 116 to 967 s each on 16 vCPUs (AMD EPYC, Intel Xeon).", "HSE06 single point, 4 runs (165 atoms): 430 to 681 s each on 16 vCPUs (AMD EPYC)."]}